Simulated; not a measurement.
{"formula": "MgZnSe2", "space_group": "I-42d", "property": "quasiparticle band gap", "method": {"name": "G₀W₀ from r²SCAN, without phonons or spin–orbit coupling, but for the values that name the coupling", "program": "dft", "known_error": "In our tests on 44 semiconductors without heavy atoms, none an oxide, G₀W₀ from r²SCAN missed the measured band gap by 0.15 eV on average, and was more often too wide."}, "notes": ["For the gap with spin–orbit coupling, each band edge is moved as the coupling moves it in r²SCAN.", "Excitons absorb light below this gap: by some tens of meV in a covalent semiconductor, by up to several tenths of an eV in an oxide, and by 1 to 4 eV where molecular ions or separate groups, such as NO₂⁻ or VO₄³⁻, hold them.", "The DFT code gives the quasiparticle levels, and our own scripts extrapolate them in plane waves and k-points and interpolate them onto a denser mesh of k-points."], "structure": {"cell": {"a": 5.8, "c": 11.514}, "sites": [["Mg", "4a", 0, 0, 0], ["Zn", "4b", 0, 0, 0.5], ["Se", "8d", 0.2657, 0.25, 0.125]], "relaxed_in": "r²SCAN+rVV10", "starting_structure": "a calculated one from the Alexandria database"}, "values": {"band_gap_eV": 3.67, "gap_type": "direct", "valence_top_at": "Γ", "conduction_bottom_at": "Γ", "least_direct_gap_eV": 3.67, "numerical_error_eV": 0.07, "quasiparticle_weight_at_valence_top": 0.79, "quasiparticle_weight_at_conduction_bottom": 0.82, "gap_between_the_same_states_in_r²SCAN_eV": 2.64, "gap_between_the_same_states_with_bare_exchange_eV": 9.1, "band_gap_with_spin_orbit_eV": 3.55, "least_direct_gap_with_spin_orbit_eV": 3.55}, "ground_state": {"method": "r²SCAN+rVV10", "program": "dft", "energy_above_hull_meV_per_atom": 25, "band_gap_eV": 2.58, "magnetic_order": "none"}, "notes_on_the_results": {"notes": ["G₀W₀ starts from r²SCAN without rVV10, whose gap on this structure is 2.64 eV.", "On 32 k-points, with the screening and the empty bands cut off at 100 eV, G₀W₀'s gap is an unconverged 3.57 eV. Extrapolating the mesh, from 16 and 32 points, changes that by +0.05 eV. Extrapolating the basis, by runs with harder PAW files and cutoffs of up to 260 eV on a coarser mesh, and by a remainder that is fitted to higher cutoffs in small cells, changes it by +0.05 eV. The numerical error is about ±0.07 eV, mostly from the basis."]}, "run_times": {"this_property": ["G₀W₀@r²SCAN quasiparticle energies with their ground state, 5 runs (8 atoms): from 11 s (4 k-points, 494 bands, 100 eV screening cutoff) to 47 s (32 k-points, 494 bands, 100 eV screening cutoff) on 4 vCPUs (AMD EPYC), summing to 2.0 min.", "G₀W₀@r²SCAN quasiparticle energies with their ground state (8 atoms, 4 k-points, 1,906 bands, 260 eV screening cutoff): 25 s on 16 vCPUs (AMD EPYC).", "r²SCAN+rVV10 single point with band energies (8 atoms, 75 k-points, bands at 6 k-points): 10 s on 4 vCPUs (AMD EPYC).", "r²SCAN single point, 2 runs (8 atoms): 7 s (75 k-points) and 12 s (200 k-points) on 4 vCPUs (AMD EPYC).", "r²SCAN single point with band energies, 2 runs (8 atoms, 75 k-points): 9 s (bands at 3 k-points) and 16 s (bands at 49 k-points) on 4 vCPUs (AMD EPYC).", "r²SCAN+SOC single point with band energies (8 atoms, 75 k-points, with a search for the band edges over many further k-points): 12 s on 16 vCPUs (AMD EPYC).", "Together these used 21 vCPU-minutes."]}}